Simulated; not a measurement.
{"formula": "MgSiO3", "space_group": "R-3", "property": "point defect", "of": {"defect": "Al on Mg's site"}, "method": {"name": "HSE06 supercell at one k-point, with the atoms held where r²SCAN left them after a search in PBEsol, and corrected for its size", "program": "VASP 6.6.1, with our DFT code for the band gap and the permittivities, and pydefect 0.10.1 for the correction"}, "notes": ["Charges from +1 to −1 were calculated, in a supercell of 80 atoms whose images lie 9.5 Å apart. There, at one mean-value k-point, away from Γ, VASP relaxed eleven defect structures with PBEsol, and then, with r²SCAN, the best at each charge that the defect held. A relaxation stops, often at its first step in the second functional, once it is predicted to gain under 4 meV more in the first or 8 meV in the second, and that gain is counted. One that runs out of steps may have up to 50 meV left. The size correction (after Kumagai and Oba) uses a static permittivity of 9.2 to 9.3 by axis.", "Only the nearest neighbours are listed, so longer bonds may be left out.", "The remaining notes are on the crystal's structure and ground state.", "The gap in r²SCAN is typically 20 to 30% too narrow, by our tests."], "caution": "Some of these results are doubtful; see the notes after them.", "values": {"host_band_gap_eV": 8.13, "stable_charges": [1, 0], "further_charges_may_be_stable": true, "transition_levels": [{"charges": "+1/0", "above_valence_band_eV": null, "below_conduction_band_eV": null}]}, "structure": {"cell": {"a": 4.731, "c": 13.562}, "sites": [["Mg", "6c", 0, 0, 0.1404], ["Si", "6c", 0, 0, 0.3422], ["O", "18f", 0.0113, 0.3807, 0.9264]], "relaxed_in": "r²SCAN", "starting_structure": "a calculated one from the Materials Project"}, "ground_state": {"method": "r²SCAN", "program": "our DFT code", "energy_above_hull_meV_per_atom": 109, "magnetic_order": "none"}, "notes_on_the_results": {"notes": ["VASP then ran HSE06 on two of the defect's structures and on the perfect cell, with the atoms held. Those are the states that were stable in r²SCAN or might become so, and the hybrid hasn't tested any other charge. The valence-band top is the perfect cell's highest level, moved by r²SCAN's step from its k-point to the true top, and the gap of 8.1 eV is HSE06's by our DFT code.", "As the Fermi level rises through the gap, the defect's charge goes from +1 to 0. (+1/0) isn't settled: at a charge of 0, the study in r²SCAN, with self-interaction taken out, traps its electron, and the hybrid binds it less than that study does, and by under 0.6 eV if at all, on a structure from that study. It isn't known whether the defect can turn negative.", "Counting from the valence-band top, the study from r²SCAN's energies, in the same gap, has (+1/0) at 7.28 eV. That study's energy at a charge of 0 isn't plain r²SCAN's, whose self-interaction tends to spread a carrier. The trapped electron's energy is taken from its orbital, as calculated in the same structure without that carrier. Not all of that study's levels are settled.", "At a charge of +1, it has 6 O at 1.89 to 2.06 Å, where Mg had 6 O at 1.99 to 2.17 Å.", "With self-interaction taken out, the study in r²SCAN traps an electron 0.86 eV from the conduction-band bottom, at a charge of 0. Methods can differ by half an eV or more on such a carrier, even on one structure.", "These further numbers aren't settled. A state at a charge of 0 isn't counted, since a carrier is bound less than in r²SCAN with its self-interaction taken out. If it is counted, then by HSE06's own states, at +1 and 0, (+1/0) lies 0.32 eV below the conduction-band bottom.", "No starting structure put a second electron into the first one's distortion, so a state with two may lie lower than any here, which would deepen its level or add one.", "HSE06 often makes so wide a gap too narrow, by a few tenths of an eV or, in the widest, by over 2 eV, so levels may lie further from one edge or both than is given, and one just inside the true gap may be missed.", "The remaining notes are on the crystal's structure and ground state.", "The crystal lies 109 meV per atom above another structure of this formula, a measured one (COD 1548551) in space group P2_1/c."], "on_the_method": {"known_error": "Twenty donors' levels were 0.13 eV from measured ones on average, but the eight deeper than 0.1 eV were 0.3 off and the worst 1.2."}}, "run_times": {"this_property": ["Our DFT code, r²SCAN single point (10 atoms, 100 k-points): 5 s on 4 vCPUs (AMD EPYC).", "Our DFT code, HSE06 single point with band energies (10 atoms, 4×4×4 k-mesh, bands at 1 k-point): 11 s on 16 vCPUs (AMD EPYC).", "Our DFT code, r²SCAN single point with band energies (10 atoms, 6×6×6 k-mesh, bands at 4 k-points): 7 s on 4 vCPUs (AMD EPYC).", "Our DFT code, r²SCAN DFPT Γ-point phonons, permittivity and Born charges with their ground state (10 atoms, 100 k-points, further k-points of its own for the field's response): 11 s on 16 vCPUs (AMD EPYC).", "pydefect, finite-size charge corrections, 19 runs: 2 to 3 s each on 4 vCPUs (AMD EPYC), summing to 39 s.", "Its runs, timed or not, include those on the perfect crystal, and the semilocal search for the defect's structures."]}}